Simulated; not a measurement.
{"formula": "Mg2InGa6", "space_group": "Immm", "property": "optical response and colour of a metal", "method": {"name": "r²SCAN", "program": "dft", "known_error": "In our tests on 21 metals, its reflectance near 633 nm missed the measured one by 4 percentage points in the median, but by 19 to 28 in copper, TiN and AuAl₂, and in an earlier test by 38 in VN."}, "notes": ["The spectrum is that of independent particles, without local fields or spin–orbit coupling. The free electrons' damping isn't calculated, but taken as 0.1 eV. The transitions between bands are smeared by 0.1 eV, and their lifetimes, which would smooth peaks and dips, are left out.", "A reflectance is a flat surface's at normal incidence, and the colour is that of its mirror reflection in daylight. They and ε are means over polarisations. The film is free-standing and has that mean ε, and the sunlight is AM1.5G. The sphere is far smaller than the wavelength, and a value for a range is a mean over photon energy. The dip is the lowest clear local minimum from 390 to 750 nm, and its place is only rough.", "The lowest plasmon is taken as the first energy at which ε₁ rises through zero with an ε₂ under 2, or under 5 if that zero is sharp. The strongest peak of energy loss can lie far higher. Over 8 eV ε₁ often grazes zero, so the plasmon can be many eV wide, and another zero could have counted. Its energy hasn't been tested against measurement."], "values": {"unscreened_plasma_energy_of_free_electrons_eV": 5.71, "least_unscreened_plasma_energy_over_polarisations_eV": 4.89, "polarisation_of_plasmon_and_onset": "along a", "lowest_plasmon_eV": 13.22, "interband_onset_eV": null, "reflectance_percent": {"450 nm": 73, "550 nm": 70, "633 nm": 70, "650 nm": 70}, "permittivity_at_633_nm": {"ε1": -12, "ε2": 39}, "dip_in_reflectance": {"wavelength_nm": 600, "reflectance_percent": 69}, "interband_ε2": {"0.5 eV": 69, "0.75 eV": 50, "1 eV": 52, "1.25 eV": 43, "1.5 eV": 44, "2 eV": 37, "3 eV": 17, "5 eV": 3.4}, "plasmonic_quality_−ε1/ε2_at_633_nm": 0.31, "colour_CIELAB": {"L*": 87, "a*": -1, "b*": -2, "C*": 2}, "sunlight_absorbed_by_an_opaque_piece_percent": 28, "daylight_through_a_10_nm_film_percent": 10, "width_of_hyperbolic_range_eV": 0.0, "absorption_of_a_small_sphere_in_water_um2_per_um3": {"400 to 700 nm": 8.2, "700 to 1350 nm": 2.9}, "mean_interband_ε2_from_800_to_2500_nm": 49}, "structure": {"cell": {"a": 4.06, "b": 7.053, "c": 12.506}, "sites": [["Mg", "4i", 0, 0, 0.3771], ["In", "2b", 0, 0.5, 0.5], ["Ga", "4g", 0, 0.3152, 0], ["Ga", "8l", 0, 0.1879, 0.1887]], "relaxed_in": "r²SCAN", "starting_structure": "a calculated one from the Alexandria database"}, "ground_state": {"method": "r²SCAN", "program": "dft", "energy_above_hull_meV_per_atom": 47, "magnetic_order": "none"}, "notes_on_the_results": {"notes": ["The free electrons' plasma energy is 5.71 eV (6.9 along a, 4.9 along b and 5.1 along c). The plasmon is given for light polarised along a, where the crystal conducts best. With the transitions between bands, the lowest plasmon lies at 13.22 eV, where that polarisation's ε₁ rises through zero and ε₂, with the free electrons' part, is 0.15.", "For light polarised along a, the ε₂ of the transitions between bands is already over 1 at 0.3 eV, the lowest energy that is looked at, so no onset is given. A clear window, in which it stays under 1 just above the plasmon, is looked for only where the plasmon lies under 5 eV.", "At 633 nm, depending on the polarisation, it reflects 68% along a, 71% along b and 70% along c, a contrast of 4 points by the unrounded values.", "The absorption of a small sphere of it in water has no strong, clear peak between 0.5 and 5 eV, but rises to 67 μm² per μm³ by 5 eV. The sphere's plasmon needs ε₁ near −3.5 and a small ε₂.", "From 0.72 eV to 1.73 eV, ε₁ is negative for one polarisation and positive for another. But to count as hyperbolic it has to be larger in size than ε₂ in both, and no such range is 0.05 eV wide. Within that stretch it comes nearest at 0.92 eV, where ε is −53 + 50i along a, 21 + 62i along b and −6.3 + 55i along c."]}, "run_times": {"this_property": ["r²SCAN single point with independent-particle optics (9 atoms, 324 k-points, 162-point k-mesh for the optics, 110 bands, k·p interpolation between the k-points): 90 s on 4 vCPUs (AMD EPYC)."]}}